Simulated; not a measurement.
{"formula": "Pd2Pt2P", "space_group": "Ccc2", "property": "relaxed structure and formation energy", "method": {"name": "r²SCAN", "program": "our DFT code", "known_error": "On compounds other than oxides and halides in our tests, it missed measured formation enthalpies by 0.06 eV per atom and volumes by 1.6% on average. Its competing phases and elements may have used any of our builds. Put on one zero, their energies agreed within 0.13 meV per atom in nine of ten, but about one magnetic run in fifty ended in another state."}, "notes": ["A learned potential took the relaxation's first steps, and DFT finished it. No distortion of lower symmetry was looked for, except any that an order of spins or orbitals brings, so the crystal may be unstable against one.", "The values with spin–orbit coupling rest on a further run, with no atom moved. All the others leave it out. In our tests on six compounds, our DFT code and VASP differed by 0.01 eV per atom on average in the coupling's effect on the formation energy.", "The hull is built from a list of measured and predicted phases of these elements, in the same method. Most of those were relaxed by a learned potential and then loosely by DFT, which in a few left the potential's cell as it was.", "In our tests the cohesive energies of 22 transition metals missed by 0.4 eV per atom on average, and a compound carries its elements' errors in proportion.", "The states at the Fermi level are averaged over about 0.1 eV.", "The formation energy is relative to fcc Pd (ferromagnetic in r²SCAN, unlike the real metal; the moments lower that metal by about 10 meV per Pd atom), fcc Pt and black P (measured enthalpies usually start from red P or else from white P, which lies higher).", "Our list of phases has no other structure of this formula, so none was compared."], "values": {"formation_energy_eV_per_atom": -0.354, "energy_above_hull_meV_per_atom": 25, "cohesive_energy_eV_per_atom": 4.94, "band_gap_eV": 0.0, "states_at_fermi_level_per_eV_per_atom": 0.55, "unenhanced_sommerfeld_coefficient_mJ_per_K2_per_mol_of_atoms": 1.29, "density_g_per_cm3": 14.22, "volume_Å3_per_atom": 14.81, "magnetic_order": "none", "formation_energy_with_spin_orbit_eV_per_atom": -0.334, "band_gap_with_spin_orbit_eV": 0.0, "states_at_fermi_level_with_spin_orbit_per_eV_per_atom": 0.56, "dimensions_of_bonding": 3, "is_polar": true, "nearest_neighbours_Å": {"Pt–P": 2.34, "Pd–P": 2.36}, "neighbours": {"Pd": "2 P at 2.36 and 2.57 Å, 3 Pd (1 at 2.74 and 2 at 2.86 Å) and 6 Pt at 2.79 to 3.06 Å", "Pt": "2 P at 2.34 and 2.43 Å (144° apart), 3 Pt (1 at 2.79 and 2 at 2.85 Å) and 6 Pd at 2.79 to 3.06 Å", "P": "4 Pt (2 at 2.34 and 2 at 2.43 Å) and 4 Pd (2 at 2.36 and 2 at 2.57 Å) [PPt₄Pd₄ triangular dodecahedron]"}, "lowest_mixture_of_other_formulas": [{"formula": "Pd3PtP", "space_group": "C2/m", "share_of_atoms": 0.667, "formation_energy_eV_per_atom": -0.413, "structure_is_from": "Alexandria"}, {"formula": "Pt5P2", "space_group": "C2/c", "share_of_atoms": 0.233, "formation_energy_eV_per_atom": -0.445, "structure_is_from": "the Materials Project"}, {"formula": "Pt", "share_of_atoms": 0.1}], "energy_above_that_mixture_meV_per_atom": 25}, "structure": {"cell": {"a": 7.188, "b": 7.396, "c": 5.571}, "sites": [["Pd", "8d", 0.1852, 0.0447, 0], ["Pt", "8d", 0.0417, 0.3158, 0.3047], ["P", "4c", 0.25, 0.25, 0.6378]], "relaxed_in": "r²SCAN", "before_relaxation": {"source": "a calculated one from the Alexandria database", "space_group": "Ccc2", "cell": {"a": 7.255, "b": 7.416, "c": 5.619}, "sites": [["Pd", "8d", 0.1852, 0.0464, 0], ["Pt", "8d", 0.0435, 0.316, 0.3067], ["P", "4c", 0.25, 0.25, 0.6421]]}}, "notes_on_the_results": {"notes": ["The relaxed crystal is itself among the listed phases, one from Alexandria.", "No lower state came from starting with parallel or opposed spins."]}, "run_times": {"relaxation_and_ground_state": ["The learned potential PET-MAD, first guess at the structure, which DFT may not use (10 atoms): 9 s on 4 vCPUs (AMD EPYC).", "Our DFT code, r²SCAN single point, 7 runs (10 atoms): from 14 s (240 k-points, light settings) to 41 s (600 k-points) on 4 vCPUs (AMD EPYC), summing to 2.8 min.", "Our DFT code, r²SCAN single point, 5 runs (spin-polarised, light settings): from 11 s (10 atoms, 200 k-points) to 28 s (20 atoms, 120 k-points) on 16 vCPUs (AMD EPYC), summing to 89 s.", "Our DFT code, r²SCAN relaxation (10 atoms, 250 k-points, 5 steps): 16 s on 16 vCPUs (AMD EPYC).", "Our DFT code, r²SCAN single point with band energies (10 atoms, 288 k-points, bands at 247 k-points): 19 s on 16 vCPUs (AMD EPYC).", "Our DFT code, r²SCAN single point with density of states (10 atoms, 128 k-points, 1,024-point k-mesh for the density of states): 14 s on 16 vCPUs (AMD EPYC).", "Our DFT code, r²SCAN+SOC single point with density of states (10 atoms, 128 k-points, 1,024-point k-mesh for the density of states): 41 s on 16 vCPUs (AMD EPYC).", "Together these used 59 vCPU-minutes."]}}